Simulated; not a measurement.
{"formula": "Ag3Zn4F12", "space_group": "Im-3", "property": "magnetocrystalline anisotropy and orbital moments", "method": {"name": "r²SCAN with spin–orbit coupling, by second variation with a local stand-in for r²SCAN's exchange–correlation kernel in the spins' response", "program": "dft", "known_error": "On 20 ferromagnetic metals in our tests, given their measured structures and orders, it had the measured easy direction for 15 and the anisotropy constant within a factor of two for 10, but another order can reverse its sign."}, "notes": ["These values belong to the calculated collinear order, which may well not be the real one, and another order would have others.", "The finest k-mesh has 216 points, with 138 empty bands and a smearing of 0.1 eV.", "By its cubic symmetry the crystal has no anisotropy of second order.", "The remaining notes are on the crystal's structure and ground state.", "Without a U, r²SCAN can turn an insulating oxide or halide with moments into a metal.", "r²SCAN can give a metal moments that are too large, or that the real one lacks, and can choose the wrong order."], "caution": "The crystal's structure or ground state is in some doubt; see the notes after the results.", "values": {"anisotropy_constant_MJ_per_m3": null}, "structure": {"cell": {"a": 7.877}, "sites": [["Ag", "6b", 0, 0.5, 0.5], ["Zn", "8c", 0.25, 0.25, 0.25], ["F", "24g", 0, 0.2091, 0.2969]], "relaxed_in": "r²SCAN", "starting_structure": "a calculated one from the Alexandria database"}, "ground_state": {"method": "r²SCAN", "program": "dft", "energy_above_hull_meV_per_atom": 21, "magnetic_order": "ferromagnetic", "kind_of_order_is_decided_in_this_method": false}, "notes_on_the_results": {"notes": ["None of the figures below is given as a value, since it is an oxide or a halide that comes out as a metal, which is often false and then spoils the anisotropy.", "Spin–orbit coupling is added to the collinear state by second variation. In r²SCAN the spin moments within atomic spheres are Ag 0.23 μB.", "Orbital moments within atomic spheres, in second variation, with the spins along a, and positive where parallel to the atom's spin: Ag 0.066 μB.", "The remaining notes are on the crystal's structure and ground state.", "The magnetic order is undecided, since the lowest states are too close to rank with confidence."]}, "run_times": {"this_property": ["r²SCAN single point with force-theorem magnetic anisotropy (19 atoms, 6×6×6 k-mesh, spin-polarised): 68 s on 16 vCPUs (AMD EPYC)."]}}